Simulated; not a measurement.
{"formula": "Nb2Co3Ir", "space_group": "P6_3/mmc", "property": "orbital make-up of the electronic states", "method": {"name": "r²SCAN, with Löwdin's projections of the states", "program": "our DFT code", "known_error": "In our tests on 61 crystals, our DFT code and VASP agreed within 0.05 eV on a centre and 1 point on a share nine times in ten, but another choice of orbitals often changes a share by 10 to 60% of itself, and typically moves a centre by 0.1 eV, or by 0.3 for an early metal's d and 0.7 for a metal's p."}, "notes": ["Our DFT code projects the states on free atoms' orbitals, made orthogonal by Löwdin's method, and our own script averages over energy, so counts and shares are approximate.", "A shell's centre is the mean energy of the middle 80% of its filled states, over all its element's atoms, and its marks are the means around their 10% and 90% points. Its count includes its share of the bonds, so a formally empty shell has one too.", "Energies are from the Fermi level, and states are counted down to −12 eV, or −17 for Nb 4d. A shell may have gaps between its marks, so its centre is a mean and needn't be a level. Weight in a distant band can pull a mark far out, and the centre too.", "Densities of states are of both spins, and are converged to about 5%, except beside narrow peaks and in dips. Those at the Fermi level are averaged over about 0.1 eV, so beside a steep edge they take in its tail.", "The rest of the states lies in shells that aren't named, such as most elements' outer s, or in no orbital, as between the atoms. Most metals' empty p shells aren't projected on, so their neighbours' counts and shares take in part of that weight.", "These states are calculated without spin–orbit coupling, which would split Ir 5d.", "The remaining notes are on the crystal's structure and ground state.", "r²SCAN puts the magnetic metals Cr, Fe and Co too low in energy beside many of their compounds, so one that has been made can seem unstable, most of all where that element is among its competing phases.", "r²SCAN can give a metal moments that are too large, or that the real one lacks, and can choose the wrong order."], "caution": "The crystal's structure or ground state is in some doubt; see the notes after the results.", "values": {"filled_shells": {"Nb 4d": {"electrons_per_atom": 4.3, "centre_eV": -2.54, "lower_mark_eV": -5.4, "upper_mark_eV": -0.3}, "Co 3d": {"electrons_per_atom": 7.7, "centre_eV": -2.67, "lower_mark_eV": -4.7, "upper_mark_eV": -0.7}, "Ir 5d": {"electrons_per_atom": 7.9, "centre_eV": -3.92, "lower_mark_eV": -5.5, "upper_mark_eV": -1.3}}, "states_at_the_fermi_level_per_eV_per_atom": 1.2, "mean_states_per_eV_per_atom_in_ranges_from_the_fermi_level": {"−1.5 to 0 eV": 1.12, "−0.3 to 0 eV": 1.17, "0 to 0.3 eV": 1.12, "0 to 1.5 eV": 1.08}, "shares_at_the_fermi_level_percent": {"Co 3d": 43, "Nb 4d": 41, "Ir 5d": 7, "the rest": 8}, "states_at_the_fermi_level_per_eV_per_atom_of_its_element": {"Nb 4d": 1.47, "Co 3d": 1.04, "Ir 5d": 0.54}}, "structure": {"cell": {"a": 4.787, "c": 8.248}, "sites": [["Nb", "4f", "1/3", "2/3", 0.0743], ["Co", "6h", 0.8277, 0.6554, 0.25], ["Ir", "2a", 0, 0, 0]], "relaxed_in": "r²SCAN", "starting_structure": "a calculated one from the Alexandria database"}, "ground_state": {"method": "r²SCAN", "program": "our DFT code", "energy_above_hull_meV_per_atom": 55, "magnetic_order": "antiferromagnetic"}, "notes_on_the_results": {"notes": ["Within 1.5 eV of the Fermi level the density of states, per eV and atom and averaged over about 0.1 eV, is highest (1.65) at +1.10 eV. It stays above half of that from +0.78 to +1.38 eV. Within 1.5 eV of the Fermi level it is lowest (0.71) at the upper end of that range.", "The remaining notes are on the crystal's structure and ground state.", "In its magnetic order, a distortion shifts atoms by up to 0.04 Å, which is averaged out in the structure that is given."]}, "run_times": {"this_property": ["Our DFT code, r²SCAN single point with density of states (24 atoms, 200 k-points, 896-point k-mesh for the density of states, spin-polarised): 2.5 min on 16 vCPUs (AMD EPYC)."]}}